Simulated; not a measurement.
{"formula": "Sr2AgZn3Ge4", "space_group": "P-4m2", "property": "optical response and colour of a metal", "method": {"name": "r²SCAN", "program": "dft", "known_error": "In our tests on 21 metals, its reflectance near 633 nm missed the measured one by 4 percentage points in the median, but by 19 to 28 in copper, TiN and AuAl₂, and in an earlier test by 38 in VN."}, "notes": ["The spectrum is that of independent particles, without local fields or spin–orbit coupling. The free electrons' damping isn't calculated, but taken as 0.1 eV. The transitions between bands are smeared by 0.1 eV, and their lifetimes, which would smooth peaks and dips, are left out.", "A reflectance is a flat surface's at normal incidence, and the colour is that of its mirror reflection in daylight. They and ε are means over polarisations. The film is free-standing and has that mean ε, and the sunlight is AM1.5G. The sphere is far smaller than the wavelength, and a value for a range is a mean over photon energy. The dip is the lowest clear local minimum from 390 to 750 nm, and its place is only rough.", "The lowest plasmon is taken as the first energy at which ε₁ rises through zero with an ε₂ under 2, or under 5 if that zero is sharp. The strongest peak of energy loss can lie far higher. Over 8 eV ε₁ often grazes zero, so the plasmon can be many eV wide, and another zero could have counted. Its energy hasn't been tested against measurement."], "structure": {"cell": {"a": 4.38, "c": 10.727}, "sites": [["Sr", "2g", 0, 0.5, 0.2505], ["Ag", "1a", 0, 0, 0], ["Zn", "1b", 0.5, 0.5, 0], ["Zn", "2g", 0, 0.5, 0.6322], ["Ge", "1c", 0.5, 0.5, 0.5], ["Ge", "1d", 0, 0, 0.5], ["Ge", "2g", 0, 0.5, 0.8632]], "relaxed_in": "r²SCAN", "starting_structure": "a calculated one from the Alexandria database"}, "values": {"unscreened_plasma_energy_of_free_electrons_eV": 4.16, "least_unscreened_plasma_energy_over_polarisations_eV": 3.05, "polarisation_of_plasmon_and_onset": "across c", "lowest_plasmon_eV": 13.44, "interband_onset_eV": null, "reflectance_percent": {"450 nm": 50, "550 nm": 45, "633 nm": 47, "650 nm": 49}, "permittivity_at_633_nm": {"ε1": 4.5, "ε2": 14}, "dip_in_reflectance": {"wavelength_nm": 580, "reflectance_percent": 44}, "interband_ε2": {"0.5 eV": 74, "0.75 eV": 39, "1 eV": 23, "1.25 eV": 13, "1.5 eV": 9.1, "2 eV": 14, "3 eV": 17, "5 eV": 6.5}, "colour_CIELAB": {"L*": 73, "a*": 2, "b*": -4, "C*": 5}, "sunlight_absorbed_by_an_opaque_piece_percent": 42, "daylight_through_a_10_nm_film_percent": 28, "width_of_hyperbolic_range_eV": 0.31, "absorption_of_a_small_sphere_in_water_um2_per_um3": {"400 to 700 nm": 15, "700 to 1350 nm": 6.3}, "mean_interband_ε2_from_800_to_2500_nm": 27}, "ground_state": {"method": "r²SCAN", "program": "dft", "energy_above_hull_meV_per_atom": 26, "magnetic_order": "none"}, "notes_on_the_results": {"notes": ["The free electrons' plasma energy is 4.16 eV (4.6 across c and 3.0 along c). The plasmon is given for light polarised across c, where the crystal conducts best. That polarisation's ε₁ first rises through zero at 2.03 eV, but with an ε₂ of 8.9 that is too damped to count as a plasmon. The lowest zero that is sharp, or has little loss, is the plasmon at 13.44 eV.", "Up to 8 eV, the mean ε₂ of the transitions between bands has a local peak of 18 at 2.8 eV. For light polarised across c, the ε₂ of the transitions between bands is already over 1 at 0.3 eV, the lowest energy that is looked at, so no onset is given. A clear window, in which it stays under 1 just above the plasmon, is looked for only where the plasmon lies under 5 eV.", "At 633 nm, by axis, ε is −1.6 + 8.5i across c and 17 + 24i along c. Depending on the polarisation, it reflects 44% across c and 52% along c, a contrast of 8 points.", "Between 0.5 and 5 eV, a small sphere of it in water absorbs with its most prominent peak at 1.92 eV, where its cross-section for each volume is 18 μm² per μm³ and ε is −2.5 + 8.4i for the polarisation that absorbs most. By 5 eV that cross-section has risen further, to 81. The sphere's plasmon needs ε₁ near −3.5 and a small ε₂.", "From 1.24 eV to 1.55 eV the crystal is hyperbolic: ε₁ is negative for one polarisation and positive for another, and in both larger in size than ε₂. The loss matters least at 1.32 eV, where ε is −22 + 15i across c and 9.0 + 5.2i along c. Its lower end is set by the positive ε₁, and just beyond it ε is 5.5 + 5.7i along c. Its upper end is set by the negative ε₁, and just beyond it ε is −11 + 11i across c."]}, "run_times": {"this_property": ["r²SCAN single point with independent-particle optics (10 atoms, 294 k-points, 147-point k-mesh for the optics, 135 bands, k·p interpolation between the k-points): 69 s on 4 vCPUs (AMD EPYC)."]}}